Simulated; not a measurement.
{"formula": "TiVW6", "space_group": "P4/mmm", "property": "orbital make-up of the electronic states", "method": {"name": "r²SCAN, with Löwdin's projections of the states", "program": "our DFT code", "known_error": "In our tests on 61 crystals, our DFT code and VASP agreed within 0.05 eV on a centre and 1 point on a share nine times in ten, but another choice of orbitals often changes a share by 10 to 60% of itself, and typically moves a centre by 0.1 eV, or by 0.3 for an early metal's d and 0.7 for a metal's p."}, "notes": ["Our DFT code projects the states on free atoms' orbitals, made orthogonal by Löwdin's method, and our own script averages over energy, so counts and shares are approximate.", "A shell's centre is the mean energy of the middle 80% of its filled states, over all its element's atoms, and its marks are the means around their 10% and 90% points. Its count includes its share of the bonds, so a formally empty shell has one too.", "Energies are from the Fermi level, and states are counted down to −17 eV. A shell may have gaps between its marks, so its centre is a mean and needn't be a level. Weight in a distant band can pull a mark far out, and the centre too.", "Densities of states are of both spins, and are converged to about 5%, except beside narrow peaks and in dips. Those at the Fermi level are averaged over about 0.1 eV, so beside a steep edge they take in its tail.", "The rest of the states lies in shells that aren't named, such as most elements' outer s, or in no orbital, as between the atoms. Most metals' empty p shells aren't projected on, so their neighbours' counts and shares take in part of that weight.", "These states are calculated without spin–orbit coupling, which would split W 5d."], "structure": {"cell": {"a": 4.437, "c": 6.292}, "sites": [["Ti", "1a", 0, 0, 0], ["V", "1d", 0.5, 0.5, 0.5], ["W", "1b", 0, 0, 0.5], ["W", "1c", 0.5, 0.5, 0], ["W", "4i", 0, 0.5, 0.2536]], "relaxed_in": "r²SCAN", "starting_structure": "a calculated one from the Open Quantum Materials Database"}, "values": {"filled_shells": {"Ti 3d": {"electrons_per_atom": 2.9, "centre_eV": -1.63, "lower_mark_eV": -4.2, "upper_mark_eV": -0.3}, "V 3d": {"electrons_per_atom": 3.9, "centre_eV": -1.59, "lower_mark_eV": -4.1, "upper_mark_eV": -0.4}, "W 5d": {"electrons_per_atom": 5.0, "centre_eV": -2.45, "lower_mark_eV": -4.5, "upper_mark_eV": -0.7}}, "states_at_the_fermi_level_per_eV_per_atom": 0.51, "mean_states_per_eV_per_atom_in_ranges_from_the_fermi_level": {"−1.5 to 0 eV": 1.21, "−0.3 to 0 eV": 0.79, "0 to 0.3 eV": 0.42, "0 to 1.5 eV": 0.44}, "shares_at_the_fermi_level_percent": {"W 5d": 52, "Ti 3d": 14, "V 3d": 13, "the rest": 21}, "states_at_the_fermi_level_per_eV_per_atom_of_its_element": {"Ti 3d": 0.58, "V 3d": 0.54, "W 5d": 0.35}}, "ground_state": {"method": "r²SCAN", "program": "our DFT code", "energy_above_hull_meV_per_atom": 19, "magnetic_order": "none"}, "notes_on_the_results": {"notes": ["Within 1.5 eV of the Fermi level the density of states, per eV and atom and averaged over about 0.1 eV, is highest (1.52) at −0.85 eV. It stays above half of that from −2.78 to −0.12 eV, which reaches beyond those 1.5 eV. Within 1.5 eV of the Fermi level it is lowest (0.34) at +0.45 eV."]}, "run_times": {"this_property": ["Our DFT code, r²SCAN single point with density of states (8 atoms, 384 k-points, 2,475-point k-mesh for the density of states): 14 s on 16 vCPUs (AMD EPYC)."]}}